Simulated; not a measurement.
{"formula": "AgCdO2", "space_group": "C2/m", "property": "effective masses", "method": {"name": "r²SCAN without spin–orbit coupling or phonons, as the bare bands' conductivity masses, averaged over each edge's carriers at 300 K", "program": "The DFT code and BoltzTraP2 26.3.1", "known_error": "Our tests don't cover masses that fail their checks, or that are from a gap under 0.1 eV."}, "notes": ["Carrier masses, by BoltzTraP2 on the DFT code's bands in r²SCAN without spin–orbit coupling, whose gap is 0.08 eV. They are averaged over the carriers in all of a band edge's valleys at 300 K, with one relaxation time. Below, k is in the reciprocal axes of the conventional cell. The figures in these notes are only a guide, and aren't given as values.", "The remaining notes are on the crystal's structure and ground state.", "The gap of an oxide of Zn, Cd, In or tetravalent Sn in r²SCAN is often half the real one."], "caution": "Some of these results are doubtful; see the notes after them.", "structure": {"cell": {"a": 6.722, "b": 9.166, "c": 3.38, "beta": 92.21}, "sites": [["Ag", "2a", 0, 0, 0], ["Ag", "2b", 0, 0.5, 0], ["Cd", "4f", 0.25, 0.25, 0.5], ["O", "4g", 0, 0.2266, 0], ["O", "4i", 0.2499, 0, 0.3726]], "relaxed_in": "r²SCAN", "starting_structure": "a calculated one from the Materials Project"}, "values": {"electron_mass_mₑ": null, "hole_mass_mₑ": null}, "ground_state": {"method": "r²SCAN", "program": "dft", "energy_above_hull_meV_per_atom": 6, "magnetic_order": "none"}, "notes_on_the_results": {"notes": ["Electrons, whose edge lies at the zone-boundary point k = (0.5, 0.5, −0.5): 0.26 mₑ along b, 0.30 at 7° from [101] and 5.55 at 30° from [10−1], with a harmonic mean of 0.41. Their density-of-states mass, with all bands and valleys, is 1.20 mₑ. At the edge's own wavevector, the next band lies 4.46 eV higher. Among the states within 0.1 eV of the edge, that vertical distance falls to about 3.65 eV.", "Holes, whose edge lies at the zone-boundary point k = (0, 1, 0.5): 0.53 mₑ at 10° from [10−1], 1.59 along b and 1.95 at 26° from [101], with a harmonic mean of 0.99. Their density-of-states mass, with all bands and valleys, is 2.02 mₑ. At the edge's own wavevector, the next band lies 0.92 eV lower. Among the states within 0.1 eV of the edge, that vertical distance falls to about 0.85 eV.", "With a gap under 0.1 eV the masses are unsure, since a slight error in the levels could close it, or change a light mass greatly.", "The remaining notes are on the crystal's structure and ground state.", "Only estimates put some other structures of this formula higher, so one may still be lower. They rest partly on a stored DFT result in the DFT code's r²SCAN, and partly on a structure that a learned potential relaxed, and DFT didn't."]}, "run_times": {"this_property": ["r²SCAN single point with band energies, 5 runs (8 atoms, 432 k-points): from 5 s (bands at 151 k-points) to 18 s (bands at 320 k-points) on 16 vCPUs, summing to 56 s.", "r²SCAN single point with band energies (8 atoms, 432 k-points, bands at 1 k-point): 14 s on 4 vCPUs (Intel Xeon).", "BoltzTraP2, band interpolation and Boltzmann transport (8 atoms, 2 bands, 670 irreducible k-points): 8 s on 4 vCPUs (AMD EPYC).", "Together these used 16 vCPU-minutes."]}}